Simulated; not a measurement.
{"formula": "La4Pd10In21", "space_group": "C2/m", "property": "optical response and colour of a metal", "method": {"name": "r²SCAN", "program": "dft", "known_error": "In our tests on 21 metals, its reflectance near 633 nm missed the measured one by 4 percentage points in the median, but by 19 to 28 in copper, TiN and AuAl₂, and in an earlier test by 38 in VN."}, "notes": ["The spectrum is that of independent particles, without local fields or spin–orbit coupling. The free electrons' damping isn't calculated, but taken as 0.1 eV. The transitions between bands are smeared by 0.1 eV, and their lifetimes, which would smooth peaks and dips, are left out.", "A reflectance is a flat surface's at normal incidence, and the colour is that of its mirror reflection in daylight. They and ε are means over polarisations. The film is free-standing and has that mean ε, and the sunlight is AM1.5G. The sphere is far smaller than the wavelength, and a value for a range is a mean over photon energy.", "r²SCAN misplaces the f levels of La, so the transitions from or to them are unreliable.", "The lowest plasmon is taken as the first energy at which ε₁ rises through zero with an ε₂ under 2, or under 5 if that zero is sharp. The strongest peak of energy loss can lie far higher. Over 8 eV ε₁ often grazes zero, so the plasmon can be many eV wide, and another zero could have counted. Its energy hasn't been tested against measurement."], "structure": {"cell": {"a": 23.424, "b": 4.557, "c": 17.355, "beta": 124.7}, "sites": [["La", "4i", 0.2708, 0, 0.6748], ["La", "4i", 0.3784, 0, 0.1676], ["Pd", "4i", 0.005, 0, 0.6867], ["Pd", "4i", 0.154, 0, 0.3884], ["Pd", "4i", 0.2502, 0, 0.8847], ["Pd", "4i", 0.366, 0, 0.3961], ["Pd", "4i", 0.4755, 0, 0.8899], ["In", "2a", 0, 0, 0], ["In", "4i", 0.0416, 0, 0.8685], ["In", "4i", 0.1013, 0, 0.4965], ["In", "4i", 0.1146, 0, 0.204], ["In", "4i", 0.1288, 0, 0.6957], ["In", "4i", 0.2018, 0, 0.0015], ["In", "4i", 0.2502, 0, 0.2066], ["In", "4i", 0.3, 0, 0.4971], ["In", "4i", 0.3843, 0, 0.9482], ["In", "4i", 0.4355, 0, 0.7037], ["In", "4i", 0.4917, 0, 0.408]], "relaxed_in": "r²SCAN", "starting_structure": "a measured one from the Crystallography Open Database"}, "values": {"unscreened_plasma_energy_of_free_electrons_eV": 3.33, "least_unscreened_plasma_energy_over_polarisations_eV": 1.96, "polarisation_of_plasmon_and_onset": "in the direction in which the crystal conducts best", "lowest_plasmon_eV": 12.08, "interband_onset_eV": null, "reflectance_percent": {"450 nm": 56, "550 nm": 61, "633 nm": 62, "650 nm": 62}, "permittivity_at_633_nm": {"ε1": -6.5, "ε2": 23}, "interband_ε2": {"0.5 eV": 82, "0.75 eV": 52, "1 eV": 39, "1.25 eV": 34, "1.5 eV": 31, "2 eV": 23, "3 eV": 13, "5 eV": 6.6}, "plasmonic_quality_−ε1/ε2_at_633_nm": 0.28, "colour_CIELAB": {"L*": 82, "a*": -1, "b*": 4, "C*": 4}, "sunlight_absorbed_by_an_opaque_piece_percent": 37, "daylight_through_a_10_nm_film_percent": 21, "width_of_hyperbolic_range_eV": 0.0, "absorption_of_a_small_sphere_in_water_um2_per_um3": {"400 to 700 nm": 16, "700 to 1350 nm": 4.4}, "mean_interband_ε2_from_800_to_2500_nm": 44}, "ground_state": {"method": "r²SCAN", "program": "dft", "energy_above_hull_meV_per_atom": 0, "magnetic_order": "none"}, "notes_on_the_results": {"notes": ["The free electrons' plasma energy is 3.33 eV (5.0 along b, 2.2 at 16° from c and 2.0 at 19° from a). The plasmon is given for light polarised in the direction in which the crystal conducts best. With the transitions between bands, the lowest plasmon lies at 12.08 eV, where that polarisation's ε₁ rises through zero and ε₂, with the free electrons' part, is 0.74.", "For light polarised in the direction in which the crystal conducts best, the ε₂ of the transitions between bands is already over 1 at 0.3 eV, the lowest energy that is looked at, so no onset is given. A clear window, in which it stays under 1 just above the plasmon, is looked for only where the plasmon lies under 5 eV.", "At 633 nm, depending on the polarisation, the reflectance runs from 59 to 64%, a contrast of 5 points.", "The absorption of a small sphere of it in water has no strong, clear peak between 0.5 and 5 eV, but rises to 79 μm² per μm³ by 5 eV. The sphere's plasmon needs ε₁ near −3.5 and a small ε₂.", "From 0.3 eV, the lowest energy that is looked at, to 1.06 eV, ε₁ is negative for one polarisation and positive for another. But to count as hyperbolic it has to be larger in size than ε₂ in both, and no such range is 0.05 eV wide. Within that stretch it comes nearest at 0.76 eV, where ε is −40 + 42i along b and 9.8 + 60i nearly perpendicular to the bc plane."]}, "run_times": {"this_property": ["r²SCAN single point with independent-particle optics (35 atoms, 96 k-points, 48-point k-mesh for the optics, 565 bands, k·p interpolation between the k-points): 5.4 min on 16 vCPUs (AMD EPYC)."]}}